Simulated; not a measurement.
{"formula": "Ca3MgAl8", "space_group": "R3m", "property": "Bader charges", "method": {"name": "r²SCAN, with Bader's analysis of the density", "program": "our DFT code", "known_error": "In our tests on over 100 crystals, our DFT code's and VASP's mean charges of an element differed by 0.01 e in the median, and by about 0.3 e at most, in perchlorates, where our DFT code's match a calculation with all the electrons."}, "notes": ["Sites are numbered by element in the order of the structure's list, and are given only where an element's atoms differ by 0.05 e or more.", "A Bader charge is not an oxidation state: in a salt it's usually smaller, and in an alloy it also counts how the atoms share the space.", "Our own script averages the atoms' charges, and gives any maximum of the density on a bond between two like atoms of a non-metal or metalloid to those atoms.", "Electrons between the atoms, as in an electride, count as an atom's unless the density has a maximum there."], "values": {"mean_charges_e": {"Ca": 1.26, "Mg": 1.49, "Al": -0.66}, "charges_of_unlike_sites_e": {"Al1": -0.77, "Al2": -0.56, "Al3": -0.64, "Al4": -0.67}, "mean_basin_volumes_Å3": {"Ca": 14.3, "Mg": 8.1, "Al": 24.4}}, "structure": {"cell": {"a": 5.591, "c": 27.303}, "sites": [["Ca", "3a", 0, 0, 0], ["Ca", "3a", 0, 0, 0.1259], ["Ca", "3a", 0, 0, 0.5027], ["Mg", "3a", 0, 0, 0.6267], ["Al", "3a", 0, 0, 0.3138], ["Al", "3a", 0, 0, 0.8133], ["Al", "9b", 0.1665, 0.8335, 0.3958], ["Al", "9b", 0.1669, 0.8331, 0.8979]], "relaxed_in": "r²SCAN", "starting_structure": "a calculated one from the Alexandria database"}, "ground_state": {"method": "r²SCAN", "program": "our DFT code", "energy_above_hull_meV_per_atom": 8, "magnetic_order": "none"}, "run_times": {"this_property": ["Our DFT code, r²SCAN single point with Bader charges (12 atoms, 392 k-points): 29 s on 4 vCPUs (AMD EPYC)."]}}